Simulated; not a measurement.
{"formula": "Fe4Pd3Pt", "space_group": "Pmma", "property": "relaxed structure and formation energy", "method": {"name": "r²SCAN", "program": "dft", "known_error": "On magnetic metals in our tests, it missed measured formation enthalpies by 0.08 eV per atom and volumes by 2% on average. Its competing phases and elements may have used any of our builds. Put on one zero, their energies agreed within 0.13 meV per atom in nine of ten, but about one magnetic run in fifty ended in another state."}, "notes": ["A learned potential took the relaxation's first steps, and DFT finished it. No distortion of lower symmetry was looked for, except any that an order of spins or orbitals brings, so the crystal may be unstable against one.", "The values with spin–orbit coupling rest on a further run, with no atom moved and the spins started along c. All the others leave it out.", "The hull is built from a list of measured and predicted phases of these elements, in the same method. Most of those were relaxed by a learned potential and then loosely by DFT, which in a few left the potential's cell as it was.", "In our tests the cohesive energies of 22 transition metals missed by 0.4 eV per atom on average, and a compound carries its elements' errors in proportion.", "The states at the Fermi level are averaged over about 0.1 eV.", "A label such as Fe1 counts that element's sites, in the structure's order.", "The formation energy is relative to ferromagnetic bcc Fe, fcc Pd (ferromagnetic in r²SCAN, unlike the real metal; the moments lower that metal by about 10 meV per Pd atom) and fcc Pt.", "Our list of phases has no other structure of this formula, so none was compared.", "r²SCAN puts the magnetic metals Cr, Fe and Co too low in energy beside many of their compounds, so one that has been made can seem unstable, most of all where that element is among its competing phases. In our tests, the formation energies of CoSb, Co₂P, Zr₂Co, HfCo₂, FeGe, FeSi and Cr₃Si lay about 0.1 to 0.2 eV per atom above measured ones, but those of Pt's alloys with Cr or Fe (CrPt₃, FePt, FePt₃ and Fe₃Pt) lay about as far below.", "r²SCAN can give a metal moments that are too large, or that the real one lacks, and can choose the wrong order."], "structure": {"cell": {"a": 8.767, "b": 5.433, "c": 4.621}, "sites": [["Fe", "4g", 0, 0.2521, 0], ["Fe", "4k", 0.25, 0.2557, 0.3464], ["Pd", "2c", 0, 0, 0.5], ["Pd", "2e", 0.25, 0, 0.8577], ["Pd", "2f", 0.25, 0.5, 0.8551], ["Pt", "2d", 0, 0.5, 0.5]], "relaxed_in": "r²SCAN", "before_relaxation": {"source": "a calculated one from the Alexandria database", "space_group": "Pmma", "cell": {"a": 8.789, "b": 5.436, "c": 4.656}, "sites": [["Fe", "4g", 0, 0.2524, 0], ["Fe", "4k", 0.25, 0.2545, 0.3411], ["Pd", "2c", 0, 0, 0.5], ["Pd", "2e", 0.25, 0, 0.8556], ["Pd", "2f", 0.25, 0.5, 0.8522], ["Pt", "2d", 0, 0.5, 0.5]]}}, "values": {"formation_energy_eV_per_atom": -0.162, "energy_above_hull_meV_per_atom": 28, "cohesive_energy_eV_per_atom": 4.74, "band_gap_eV": 0.0, "states_at_fermi_level_per_eV_per_atom": 0.68, "unenhanced_sommerfeld_coefficient_mJ_per_K2_per_mol_of_atoms": 1.59, "density_g_per_cm3": 11.13, "volume_Å3_per_atom": 13.76, "magnetic_order": "ferromagnetic", "kind_of_order_is_decided_in_this_method": true, "net_moment_μB_per_formula_unit": 13.96, "formation_energy_with_spin_orbit_eV_per_atom": -0.157, "band_gap_with_spin_orbit_eV": 0.0, "states_at_fermi_level_with_spin_orbit_per_eV_per_atom": 0.68, "dimensions_of_bonding": 3, "is_polar": false, "nearest_neighbours_Å": {"Fe–Pd": 2.63, "Fe–Pt": 2.66}, "neighbours": {"Fe1": "6 Pd (2 at 2.66, 2 at 2.67 and 2 at 2.69 Å), 2 Pt at 2.67 Å and 4 Fe (1 at 2.69, 2 at 2.71 and 1 at 2.74 Å) [cuboctahedron]", "Fe2": "6 Pd at 2.63 to 2.74 Å, 4 Fe (1 at 2.65, 2 at 2.71 and 1 at 2.78 Å) and 2 Pt at 2.66 Å [anticuboctahedron]", "Pd1": "8 Fe at 2.69 Å, 2 Pt at 2.72 Å and 2 Pd at 2.75 Å [cuboctahedron]", "Pd2": "8 Fe (2 at 2.65, 4 at 2.67 and 2 at 2.74 Å) and 4 Pd (2 at 2.72 and 2 at 2.75 Å) [anticuboctahedron]", "Pd3": "8 Fe (2 at 2.63, 4 at 2.66 and 2 at 2.70 Å), 2 Pd at 2.72 Å and 2 Pt at 2.74 Å [anticuboctahedron]", "Pt": "8 Fe (4 at 2.66 and 4 at 2.67 Å) and 4 Pd (2 at 2.72 and 2 at 2.74 Å) [cuboctahedron]"}, "lowest_mixture_of_other_formulas": [{"formula": "FePd2", "space_group": "I4/mmm", "share_of_atoms": 0.5, "formation_energy_eV_per_atom": -0.161, "structure_is_from": "Alexandria"}, {"formula": "Fe3Pt", "space_group": "Pm-3n", "share_of_atoms": 0.333, "formation_energy_eV_per_atom": -0.207, "structure_is_from": "Alexandria"}, {"formula": "Fe2PdPt", "space_group": "Cmmm", "share_of_atoms": 0.167, "formation_energy_eV_per_atom": -0.242, "structure_is_from": "Alexandria"}], "energy_above_that_mixture_meV_per_atom": 28}, "notes_on_the_results": {"notes": ["The Fe₃Pt in the mixture lies 52 meV per atom below a measured form, which is in space group Pm-3m (COD 1523353)."]}, "run_times": {"relaxation_and_ground_state": ["The learned potential PET-OMat, first guess at the structure, which DFT may not use (16 atoms): 12 s on 4 vCPUs (AMD EPYC).", "r²SCAN single point, 2 runs (16 atoms): 34 s (216 k-points, light settings) and 48 s (48 k-points, spin-polarised) on 4 vCPUs (Intel Xeon).", "r²SCAN single point, 35 runs (spin-polarised): from 20 s to 1.9 min (both of those: 32 atoms, 108 k-points, light settings) on 16 vCPUs, summing to 30 min.", "r²SCAN relaxation, 3 runs (spin-polarised): from 23 s (16 atoms, 180 k-points, 5 steps) to 1.8 min (32 atoms, 90 k-points, 5 steps) on 16 vCPUs, summing to 3.9 min.", "r²SCAN relaxation, with its SCF unconverged (32 atoms, 90 k-points, spin-polarised, 3 steps): 13 min on 16 vCPUs (Intel Xeon).", "r²SCAN relaxation (32 atoms, 90 k-points, spin-polarised, 10 steps): 40 min on 32 vCPUs (Intel Xeon).", "r²SCAN single point with band energies (16 atoms, 432 k-points, bands at 205 k-points, spin-polarised): 38 s on 16 vCPUs (AMD EPYC).", "r²SCAN single point with density of states (16 atoms, 108 k-points, 864-point k-mesh for the density of states, spin-polarised): 22 s on 16 vCPUs (AMD EPYC).", "r²SCAN+SOC single point with density of states (16 atoms, 108 k-points, 864-point k-mesh for the density of states): 95 s on 16 vCPUs (AMD EPYC).", "Together these used 35 vCPU-hours."]}}